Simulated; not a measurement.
{"formula": "BaPd(SO4)2", "space_group": "C2/m", "property": "refractive index and optical absorption", "method": {"name": "r²SCAN by independent particles, moved to HSE06's gap, without excitons, local fields, phonons or spin–orbit coupling", "program": "dft", "known_error": "In our tests on 54 crystals with direct gaps over 1.2 eV, it missed the refractive index measured below the gap by 3% on average, while Abbe numbers were about a quarter too high, and absorption near the edge was often only half the measured."}, "notes": ["If this gap lies between the filled and the empty d levels of Pd, excitations within that shell can absorb light far below it.", "The onsets share the error of HSE06's gap. We have no test on such crystals, and in our tests on nine compounds of Pd, Pt or Ir without moments, none an oxide, fluoride or chloride, HSE06 missed the measured gap by 0.3 eV on average, either way.", "Coordinates of k are in the reciprocal axes of the conventional cell.", "The remaining notes are on the crystal's structure and ground state.", "In our tests on compounds of Rh, Ir, Pd, Pt or Au with oxygen or a halogen, the gap in r²SCAN was typically 30 to 50% narrower than HSE06's, which may itself be too wide."], "caution": "Some of these results are doubtful; see the notes after them.", "structure": {"cell": {"a": 10.408, "b": 5.069, "c": 8.14, "beta": 118.7}, "sites": [["Ba", "2a", 0, 0, 0], ["Pd", "2c", 0, 0, 0.5], ["S", "4i", 0.406, 0, 0.232], ["O", "4i", 0.285, 0, 0.2724], ["O", "4i", 0.3637, 0, 0.0317], ["O", "8j", 0.0027, 0.2606, 0.314]], "relaxed_in": "r²SCAN", "starting_structure": "a calculated one from the Alexandria database"}, "values": {"refractive_index_at_long_wavelengths": 1.68, "electronic_permittivity": 2.82, "refractive_index_at_589_nm": 1.7, "refractive_index_at_589_nm_by_polarisation": {"nearly perpendicular to the bc plane": 1.6, "along b": 1.74, "at 10° from c": 1.76}, "birefringence_at_long_wavelengths": 0.142, "birefringence_at_589_nm": 0.163, "abbe_number": 36, "onset_of_direct_absorption_at_1_per_μm_eV": 4.08, "onset_above_band_gap_eV": 0.76, "onset_of_direct_absorption_at_10_per_μm_eV": 4.9, "direct_absorption_at_589_nm_per_μm": 0, "efficiency_of_an_ideal_solar_cell_0.5_μm_thick_by_direct_absorption_percent": 0.3}, "ground_state": {"method": "r²SCAN", "program": "dft", "energy_above_hull_meV_per_atom": 25, "magnetic_order": "none"}, "notes_on_the_results": {"notes": ["Every transition is moved up by 1.71 eV, which makes the least direct gap 3.33 eV, as in HSE06. That is also its band gap.", "The transition across r²SCAN's least direct gap, at a point near k = (0.01, 0.5, 0.5), is forbidden or nearly so: its Kane energy 2|p|²/m is under 0.01 eV. No transition at that point up to 3.0 eV higher has a mean Kane energy of 1 eV.", "Direct absorption that is under 1 per μm, but can still matter in a thick piece, begins at the least direct gap of 3.33 eV.", "Some polarisation reaches 1 per μm at 4.04 eV, but from 6.37 to 6.72 eV none does, and only at 7.65 eV do they all. The first polarisation lies along b and the last nearly perpendicular to the bc plane, 90° apart. In between, the strongest absorption falls back to 0.00 per μm, at 6.60 eV.", "Up to 10 eV, the mean ε₂, smoothed, has peaks of 2.3 at 5.2 eV, 1.8 at 7.1 eV and 0.68 at 8.5 eV.", "The shift exceeds the gap that it corrects, so the strength of the absorption near the edge is uncertain.", "A weaker band lies below the main absorption, and the onset at 1 per μm may be either's."]}, "run_times": {"this_property": ["HSE06 single point with band energies (12 atoms, 60 k-points, bands at 5 k-points): 24 s on 16 vCPUs (AMD EPYC).", "r²SCAN single point with independent-particle optics, 2 runs (12 atoms, 100 k-points): 24 s (1 k-point for the optics, 29 empty bands) and 5.2 min (50 empty bands) on 4 vCPUs (AMD EPYC).", "Together these used 29 vCPU-minutes."]}}